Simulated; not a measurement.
{"formula": "Sr2ZnO2Cl2", "space_group": "I4/mmm", "property": "band gap", "method": {"name": "HSE06, without phonons or spin–orbit coupling, but for the values that name the coupling", "program": "dft", "known_error": "In our tests on 31 oxides and halides of Zn, Cd, Ga, In, Ge, Sn or Sb, HSE06's gap was nearly always narrower than the measured one, by 0.55 eV on average."}, "notes": ["Coordinates of k are in the reciprocal axes of the conventional cell."], "structure": {"cell": {"a": 4.062, "c": 15.306}, "sites": [["Sr", "4e", 0, 0, 0.3932], ["Zn", "2a", 0, 0, 0], ["O", "4c", 0, 0.5, 0], ["Cl", "4e", 0, 0, 0.1812]], "relaxed_in": "r²SCAN", "starting_structure": "a calculated one, made by putting other elements into a structure from the Materials Project or the Crystallography Open Database and relaxing it with the learned potential PET-OMat"}, "values": {"band_gap_eV": 3.36, "gap_type": "indirect", "valence_top_at": "zone-boundary point k = (0.5, 0.5, 0)", "conduction_bottom_at": "Γ", "least_direct_gap_eV": 5.08, "least_direct_gap_at": "zone-boundary point k = (0.5, 0.5, 0.5)", "band_gap_with_spin_orbit_eV": 3.36}, "measured": ["Measured: band gap 3.66 eV (powder, 295 K, diffuse reflectance)."], "ground_state": {"method": "r²SCAN", "program": "dft", "energy_above_hull_meV_per_atom": 11, "band_gap_eV": 2.35, "magnetic_order": "none"}, "notes_on_the_results": {"notes": ["Spin–orbit coupling doesn't change the gap in r²SCAN on this structure, and so is taken not to change HSE06's."]}, "run_times": {"this_property": ["HSE06 single point with band energies (7 atoms, 64 k-points, bands at 1 k-point): 8 s on 16 vCPUs (Intel Xeon).", "r²SCAN+SOC single point with band energies (7 atoms, 64 k-points, with a search for the band edges over many further k-points): 10 s on 16 vCPUs (Intel Xeon).", "Together these used 4.8 vCPU-minutes.", "Of these, the runs added for a study of the band edges with spin–orbit coupling (methods run: r²SCAN+SOC) used 2.7 vCPU-minutes.", "A calculation may also rest on runs that weren't added for it."]}}